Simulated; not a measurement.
{"formula": "CaFe4Sb12", "space_group": "Im-3", "property": "sound speeds, the Debye temperature, and rough estimates of the thermal conductivity", "method": {"name": "Christoffel's equation for sound, starting from the crystal as relaxed in rVV10", "program": "VASP 6.6.1", "run_in": "rVV10", "by_quantity": ["Debye temperature, longitudinal speed of sound, transverse speed of sound: rVV10, from the elastic constants"], "in_general": "The elastic constants, from strained cells in the ground state's own method, give the speeds and the Debye temperature. Cahill's model gives the conductivity of a glass, and Slack's formula a rough one for the crystal, with no scattering calculated and the anharmonicity guessed from Poisson's ratio. In our test on 51 measured crystals, with r²SCAN's elastic constants, Slack's was typically off by a factor of 2.6, either way. The ground state's own program gives the stresses. Our own scripts fit the elastic constants to them, and apply the published formulas."}, "values": {"longitudinal_sound_speed_of_a_polycrystal_in_km/s": 4.4, "shear_sound_speed_of_a_polycrystal_in_km/s": 2.53, "Debye_mean_of_the_sound_speeds_in_km/s": 2.79, "highest_sound_speed_in_any_direction_in_km/s": 4.78, "lowest_sound_speed_in_any_direction_in_km/s": 2.25, "acoustic_impedance_of_a_polycrystal_in_MRayl": 31.3, "Debye_temperature_from_the_elastic_constants_in_K": 289, "least_lattice_thermal_conductivity_at_300_K_by_Cahill's_model_in_W/(m_K)": 0.6, "lattice_thermal_conductivity_at_300_K_by_Slack's_formula_in_W/(m_K)": null}, "structure": {"cell": {"a": 9.304}, "sites": [["Ca", "2a", 0, 0, 0], ["Fe", "8c", 0.25, 0.25, 0.25], ["Sb", "24g", 0, 0.1606, 0.3337]], "relaxed_in": "rVV10", "starting_structure": "a calculated one from the Materials Project"}, "notes_on_the_results": {"notes": ["Sound, from the elastic constants by VASP's rVV10: in a polycrystal 4.40 km/s lengthwise and 2.53 in shear, from a bulk modulus of 76.8 GPa, a shear modulus of 45.5 GPa and a density of 7.11 g/cm³. Its acoustic impedance is 31.3 MRayl.", "The three waves' speeds in km/s are 4.78, 2.25 and 2.25 along a. Over all directions they range from 2.25 to 4.78.", "Debye temperature: 289 K, from a mean speed of 2.79 km/s, which is over the single crystal's directions and weights the slowest waves most.", "Cahill's model gives 0.60 W/(m K) at 300 K for the conductivity that its lattice would have as a glass, which is roughly the least that it could have.", "In rVV10 it is a metal, whose electrons carry and scatter heat, so Slack's estimate is left out."]}, "run_times": {"this_calculation": ["The learned potential PET-OMat, finite-difference Hessian to precondition DFT's relaxation, 3 runs (17 atoms): 15 to 16 s each on 4 vCPUs (AMD EPYC), summing to 47 s.", "VASP, rVV10 relaxation in a fixed cell for the elastic constants, 3 runs (17 atoms, 7×7×7 k-mesh, spin-polarised): from 18 min (2 steps) to 1.9 h (5 steps) on 32 vCPUs, summing to 3.5 h.", "Together these used 111 vCPU-hours."]}}